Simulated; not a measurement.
{"formula": "Cs2MgSn3Se8", "space_group": "P2_12_12_1", "property": "relaxed structure and ground state", "method": {"name": "PBE+D3", "program": "dft", "in_general": "The crystal is relaxed with density functional theory in a plane-wave PAW code, using PBE+D3, with spin. That is PBE, a GGA functional, with the D3(BJ) correction for dispersion forces. DFT starts from a learned potential's guess (PET-MAD or PET-OMat) where that lies near the starting structure, and from the starting structure too where the guess goes far. A few collinear magnetic orders are tried wherever a moment survives, and the relaxation keeps the starting symmetry unless such an order lowers it. All this is at 0 K, for perfectly ordered crystals, without zero-point energy, spin–orbit coupling or a Hubbard U."}, "structure": {"cell": {"a": 7.908, "b": 12.618, "c": 18.462}, "sites": [["Cs", "4a", 0.2402, 0.183, 0.156], ["Cs", "4a", 0.2482, 0.8756, 0.0519], ["Mg", "4a", 0.0164, 0.997, 0.3459], ["Sn", "4a", 0.0019, 0.4828, 0.6517], ["Sn", "4a", 0.2304, 0.4254, 0.9841], ["Sn", "4a", 0.2409, 0.4431, 0.3205], ["Se", "4a", 0.0132, 0.1201, 0.9537], ["Se", "4a", 0.0183, 0.1152, 0.7398], ["Se", "4a", 0.0298, 0.8769, 0.2326], ["Se", "4a", 0.0389, 0.8698, 0.4554], ["Se", "4a", 0.2337, 0.6266, 0.1586], ["Se", "4a", 0.2358, 0.6256, 0.9534], ["Se", "4a", 0.25, 0.861, 0.851], ["Se", "4a", 0.252, 0.6434, 0.352]], "relaxed_in": "PBE+D3", "starting_structure": "a measured one from the Crystallography Open Database", "before_relaxation": {"space_group": "P2_12_12_1", "cell": {"a": 7.905, "b": 12.766, "c": 18.474}, "sites": [["Cs", "4a", 0.2457, 0.1827, 0.1551], ["Cs", "4a", 0.2492, 0.8699, 0.0535], ["Mg", "4a", 0.0204, 0.9972, 0.3473], ["Sn", "4a", 0.0065, 0.482, 0.6519], ["Sn", "4a", 0.2327, 0.4298, 0.9848], ["Sn", "4a", 0.2371, 0.4483, 0.3198], ["Se", "4a", 0.0085, 0.1151, 0.9523], ["Se", "4a", 0.0126, 0.1069, 0.7389], ["Se", "4a", 0.027, 0.8819, 0.2333], ["Se", "4a", 0.0344, 0.8746, 0.458], ["Se", "4a", 0.2313, 0.6232, 0.1569], ["Se", "4a", 0.2395, 0.6228, 0.9497], ["Se", "4a", 0.2435, 0.8651, 0.8513], ["Se", "4a", 0.2442, 0.6418, 0.3559]]}}, "values": {"volume_Å3_per_atom": 32.9, "density_g_per_cm3": 4.61, "formation_energy_eV_per_atom": -0.732, "band_gap_eV": 1.17, "least_direct_gap_eV": 1.17, "magnetic_order": "none"}, "measured": ["Measured at an unlisted temperature: a = 7.905 Å, b = 12.766 Å and c = 18.474 Å (Morris et al., Chemistry of Materials, 2013; COD 4001811). The relaxed volume is 1.2% smaller. In the measured cell, the relaxed fractional coordinates put every atom within 0.12 Å of its measured place."], "notes_on_the_results": {"notes": ["Relaxed Cs₂MgSn₃Se₈: space group P2_12_12_1, 56 atoms in the primitive cell, 32.90 Å³ per atom, 4.61 g/cm³", "Neighbours: Cs1 has 11 Se at 3.64 to 4.49 Å, 1 Cs at 4.33 Å, 2 Sn at 4.41 and 4.47 Å and 2 Mg at 4.45 and 4.57 Å [1 more Se at 5.12 Å]. Cs2 has 9 Se at 3.64 to 4.05 Å. Mg has 4 Se (1 at 2.57, 2 at 2.58 and 1 at 2.59 Å) [MgSe₄ tetrahedron, angles 96 to 118°]. Sn1, Sn2 and Sn3 have 4 Se at 2.50 to 2.61 Å [SnSe₄ tetrahedron, angles 96 to 118°]. Se1 and Se6 have 2 Sn at 2.58 to 2.61 Å (83 to 98° apart) and 3 Cs at 3.64 to 4.22 Å. Se2 has 2 Sn at 2.57 and 2.61 Å (96° apart) and 3 Cs (1 at 3.88, 1 at 3.93 and 1 at 4.49 Å). Se3 has 1 Sn at 2.50 Å, 1 Mg at 2.58 Å and 3 Cs (1 at 3.76, 1 at 3.84 and 1 at 4.44 Å). Se4 has 1 Sn at 2.51 Å, 1 Mg at 2.59 Å and 3 Cs (1 at 3.83, 1 at 4.04 and 1 at 4.15 Å). Se5 has 1 Sn at 2.51 Å, 1 Mg at 2.57 Å and 1 Cs at 3.71 Å. Se7 has 1 Sn at 2.52 Å, 1 Mg at 2.58 Å and 2 Cs at 3.64 and 3.71 Å. Se8 has 2 Sn at 2.59 and 2.60 Å (83° apart) and 2 Cs at 3.93 and 4.05 Å. The shortest Sn–Sn distance is 3.45 Å and Mg–Sn 3.75 Å.", "Formation energy: −0.732 eV per atom, from bcc Cs (space group Im-3m), hcp Mg (space group P6_3/mmc), white Sn (space group I4_1/amd; PBE+D3 puts this form 49 meV per atom lower than grey Sn) and trigonal Se (space group P3_121).", "Magnetism: no moments survive from a start with parallel spins.", "Band gap (PBE+D3): 1.17 eV, direct, at Γ. The valence bands are as high at the zone-boundary point k = (0, 0, 0.5), to within 0.01 eV. Here k is in the reciprocal axes of the conventional cell."]}, "run_times": {"this_calculation": ["The learned potential PET-MAD, first guess at the structure, which DFT may not use (56 atoms): 27 s on 4 vCPUs (AMD EPYC).", "PBE+D3 single point, 2 runs (56 atoms): 40 s (6 k-points, spin-polarised) and 76 s (24 k-points) on 16 vCPUs.", "PBE+D3 relaxation (56 atoms, 6 k-points, 8 steps): 64 s on 16 vCPUs (Intel Xeon).", "PBE+D3 single point with band energies, 2 runs (56 atoms, 6 k-points): 34 s (bands at 9 k-points) and 2.1 min (bands at 28 k-points) on 16 vCPUs.", "s-dftd3, D3 dispersion energies at several volumes (56 atoms): 1 s on 4 vCPUs (AMD EPYC).", "Together these used 92 vCPU-minutes."]}}